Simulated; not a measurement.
{"formula": "RbK2Zn2F7", "space_group": "I4/mmm", "property": "band gap", "method": {"name": "HSE06, without phonons or spin–orbit coupling, but for the values that name the coupling", "program": "dft"}, "notes": ["Coordinates of k are in the reciprocal axes of the conventional cell."], "values": {"band_gap_eV": 6.66, "gap_type": "indirect", "valence_top_at": "zone-boundary point k = (0.5, 0.5, 0)", "conduction_bottom_at": "Γ", "least_direct_gap_eV": 7.84, "least_direct_gap_at": "Γ", "band_gap_with_spin_orbit_eV": 6.65}, "structure": {"cell": {"a": 4.079, "c": 21.226}, "sites": [["Rb", "2a", 0, 0, 0], ["K", "4e", 0, 0, 0.1851], ["Zn", "4e", 0, 0, 0.4023], ["F", "2b", 0, 0, 0.5], ["F", "4e", 0, 0, 0.308], ["F", "8g", 0, 0.5, 0.0975]], "relaxed_in": "r²SCAN", "starting_structure": "a calculated one, made by putting other elements into a structure from the Materials Project or the Crystallography Open Database and relaxing it with the learned potential PET-OMat"}, "ground_state": {"method": "r²SCAN", "program": "dft", "energy_above_hull_meV_per_atom": 3, "band_gap_eV": 4.96, "magnetic_order": "none"}, "notes_on_the_results": {"notes": ["The gap with spin–orbit coupling is HSE06's, less the 0.01 eV that the coupling takes from the gap in r²SCAN on this structure."], "on_the_method": {"known_error": "In our tests on 19 halides to which it gave over 6 eV, HSE06 was 2 eV narrower than the measured gap on average."}}, "run_times": {"this_property": ["HSE06 single point with band energies (12 atoms, 49 k-points, bands at 5 k-points): 11 s on 16 vCPUs (AMD EPYC).", "r²SCAN+SOC single point with band energies (12 atoms, 64 k-points, with a search for the band edges over many further k-points): 11 s on 16 vCPUs (AMD EPYC).", "Together these used 5.9 vCPU-minutes.", "Of these, the runs added for a study of the band edges with spin–orbit coupling (methods run: r²SCAN+SOC) used 2.9 vCPU-minutes.", "A calculation may also rest on runs that weren't added for it."]}}